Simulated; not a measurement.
{"material": "amorphous Y₀.₆Al₀.₄O₁.₅ on InGaAs₂", "family": "amorphous insulators on silicon, germanium and other cubic channels", "design": {"channel": "InGaAs2", "host": "Y", "guest": "Al", "share": 0.4, "nitrogen": 0}, "what": "one cell of amorphous Y₀.₆Al₀.₄O₁.₅", "formula": "Al17Y25O63", "method": "Quenched from the melt with the learned potential PET-MAD, which also gave the vibrations, and relaxed with its cell in r²SCAN (our DFT code). The gap with vibrations is from one snapshot, so its difference from the gap at rest is noisy. A gap is at Γ. It passes over one filled level for every 20 anions, and up to as many empty ones that are spread over fewer than ten atoms. The optical permittivity is from r²SCAN in VASP.", "check_against_measurements": {"summary": "This method failed its check, against internal photoemission from one group on 12 channels and photoemission from seven groups on silicon. Between channels, a change in the insulator's conduction edge over the channel's valence edge was 0.68 eV off (root mean square), where 0.5 was allowed and predicting no change gives 0.70. A change of insulator was 0.69 eV off for electrons, against 0.64, and 0.87 for holes, against 0.92. Without silica, both were about twice as far off as predicting no change. Against internal photoemission, the conduction edges of insulators other than silica lay 0.5 eV too low on silicon, on average, and 0.5 eV too high on germanium. Barriers for holes were 0.7 eV too high on average, and Al₂O₃'s and HfO₂'s on silicon 0.9 to 2.3 eV too high. Nine of the alloy channels weren't compared, SiGe among them. The channel's gap, which the barrier for electrons subtracts, is unchecked, as are the density, the permittivity and the bonds.", "properties": {}}, "caveats": ["By our own rule, a cell is partly crystallised if its cations' strongest Bragg peak is over half a perfect crystal's. Glassy ones have 0.15 to 0.4 of it, and some lie between.", "The hybrid's gaps of these glasses can miss those of real films by about 2 eV either way. Silica's is 9.9 eV against a measured 8.9 (Afanas'ev and Stesmans, 2000)."], "quench_ps": 13.8, "partly_crystallised": false, "density_g_cm3": 4.198, "optical_permittivity_zz": 3.276, "gap_ev": {"r2scan": 4.194, "hse06": 5.218, "dielectric_dependent_pbe0": 6.466, "dielectric_dependent_pbe0_with_vibrations": 5.87}, "cations": {"Al": {"anions_around": 4.176, "median_bond_angstrom": 1.769}, "Y": {"anions_around": 6.24, "median_bond_angstrom": 2.292}}, "largest_force_left_ev_angstrom": 0.047, "structure_from_learned_potential": {"lattice_angstrom": [[11.344, 0.0, 0.0], [0.0, 11.344, 0.0], [0.0, 0.0, 11.344]], "sites_fractional": [["O", 0.1555, 0.1978, 0.6316], ["Al", 0.0684, 0.8397, 0.7479], ["Y", 0.7701, 0.9261, 0.2426], ["Y", 0.9867, 0.5747, 0.6535], ["Al", 0.2957, 0.6807, 0.6984], ["O", 0.6823, 0.6264, 0.0079], ["O", 0.4434, 0.4541, 0.0572], ["Al", 0.374, 0.3806, 0.1741], ["O", 0.1118, 0.988, 0.7211], ["O", 0.3342, 0.9141, 0.132], ["Y", 0.6085, 0.248, 0.4402], ["O", 0.3958, 0.2315, 0.1239], ["O", 0.5978, 0.0461, 0.5687], ["Al", 0.2344, 0.453, 0.8154], ["O", 0.2962, 0.7084, 0.0159], ["O", 0.7905, 0.4949, 0.6696], ["O", 0.8015, 0.7255, 0.201], ["O", 0.5117, 0.5497, 0.5722], ["O", 0.5447, 0.2392, 0.7693], ["Y", 0.1741, 0.7665, 0.157], ["O", 0.3046, 0.9615, 0.8946], ["O", 0.0981, 0.9544, 0.1612], ["Al", 0.8394, 0.3453, 0.6376], ["O", 0.5699, 0.4709, 0.8423], ["O", 0.5022, 0.785, 0.4518], ["O", 0.3991, 0.0679, 0.3235], ["O", 0.8902, 0.09, 0.2074], ["Y", 0.9302, 0.5937, 0.278], ["O", 0.0692, 0.7134, 0.3132], ["O", 0.5784, 0.1199, 0.0123], ["O", 0.6326, 0.2955, 0.2327], ["Y", 0.4153, 0.6089, 0.4156], ["Y", 0.082, 0.3331, 0.0512], ["Y", 0.3016, 0.1538, 0.4704], ["O", 0.3954, 0.801, 0.7019], ["O", 0.7514, 0.2455, 0.5644], ["O", 0.8109, 0.92, 0.0543], ["O", 0.924, 0.2183, 0.0121], ["Y", 0.471, 0.6097, 0.9497], ["O", 0.1476, 0.4523, 0.6873], ["Al", 0.3908, 0.9379, 0.7697], ["Y", 0.4462, 0.8769, 0.2948], ["O", 0.3012, 0.7479, 0.3157], ["O", 0.8635, 0.937, 0.641], ["O", 0.8586, 0.3131, 0.7868], ["O", 0.8848, 0.903, 0.4065], ["Y", 0.7908, 0.0619, 0.5161], ["Al", 0.6034, 0.4493, 0.2788], ["O", 0.9272, 0.6072, 0.8426], ["Y", 0.0249, 0.0375, 0.3295], ["Y", 0.4666, 0.405, 0.6919], ["Al", 0.5128, 0.1194, 0.6784], ["O", 0.1423, 0.4763, 0.9351], ["O", 0.9694, 0.389, 0.5667], ["Y", 0.2279, 0.1365, 0.8108], ["Y", 0.5741, 0.8545, 0.6148], ["O", 0.3136, 0.3192, 0.823], ["Al", 0.6888, 0.627, 0.1636], ["O", 0.152, 0.1555, 0.9927], ["O", 0.9239, 0.4544, 0.0256], ["Y", 0.8183, 0.3136, 0.1565], ["Y", 0.6289, 0.9474, 0.9565], ["O", 0.4959, 0.8085, 0.9491], ["O", 0.1634, 0.7217, 0.7666], ["O", 0.1699, 0.9862, 0.4772], ["Y", 0.52, 0.2935, 0.9537], ["Al", 0.3563, 0.8485, 0.9943], ["O", 0.9689, 0.8743, 0.8653], ["O", 0.7529, 0.4916, 0.2103], ["Al", 0.8156, 0.2186, 0.898], ["O", 0.811, 0.0694, 0.8615], ["O", 0.5683, 0.6112, 0.2598], ["Y", 0.2593, 0.0892, 0.1456], ["Al", 0.0827, 0.0613, 0.589], ["Y", 0.699, 0.5799, 0.5266], ["Al", 0.1142, 0.3417, 0.5824], ["Al", 0.8762, 0.8024, 0.5292], ["Al", 0.1348, 0.3301, 0.308], ["O", 0.1937, 0.3435, 0.4498], ["O", 0.3472, 0.5578, 0.7845], ["O", 0.5902, 0.9266, 0.1758], ["Y", 0.551, 0.123, 0.1965], ["Al", 0.0175, 0.5629, 0.9623], ["O", 0.1614, 0.1747, 0.2929], ["O", 0.7361, 0.831, 0.836], ["Y", 0.1672, 0.7816, 0.4577], ["O", 0.4515, 0.2461, 0.5538], ["O", 0.6852, 0.0839, 0.3477], ["O", 0.5376, 0.9859, 0.7779], ["O", 0.2669, 0.6495, 0.548], ["Al", 0.8402, 0.9341, 0.7911], ["O", 0.8912, 0.6353, 0.4708], ["O", 0.7174, 0.3148, 0.9773], ["O", 0.6647, 0.4288, 0.4203], ["O", 0.7291, 0.7669, 0.5646], ["Y", 0.8461, 0.7493, 0.982], ["O", 0.974, 0.1203, 0.4995], ["O", 0.3583, 0.063, 0.6753], ["Y", 0.7623, 0.479, 0.8741], ["Y", 0.9674, 0.0322, 0.0314], ["O", 0.9955, 0.3747, 0.25], ["O", 0.0185, 0.6761, 0.0667], ["O", 0.219, 0.3882, 0.1893], ["O", 0.4444, 0.4224, 0.3075], ["O", 0.015, 0.7741, 0.6062]]}, "structure_after_r2scan": {"lattice_angstrom": [[11.453, 0.069, -0.358], [0.069, 11.231, -0.084], [-0.358, -0.084, 11.357]], "sites_fractional": [["O", 0.1286, 0.193, 0.6443], ["Al", 0.0729, 0.8423, 0.7447], ["Y", 0.7829, 0.8982, 0.2284], ["Y", 0.986, 0.5773, 0.6505], ["Al", 0.2925, 0.6766, 0.7067], ["O", 0.7156, 0.6358, 0.9739], ["O", 0.4093, 0.4396, 0.0459], ["Al", 0.3629, 0.3756, 0.1734], ["O", 0.1265, 0.9825, 0.7198], ["O", 0.3641, 0.9223, 0.1483], ["Y", 0.5798, 0.3189, 0.4523], ["O", 0.3846, 0.2212, 0.1409], ["O", 0.603, 0.0316, 0.5745], ["Al", 0.235, 0.4477, 0.8194], ["O", 0.3121, 0.7185, 0.0267], ["O", 0.7795, 0.5048, 0.6673], ["O", 0.8151, 0.7082, 0.1995], ["O", 0.5174, 0.489, 0.559], ["O", 0.5418, 0.2234, 0.7862], ["Y", 0.1783, 0.7594, 0.1565], ["O", 0.3217, 0.9621, 0.9007], ["O", 0.1016, 0.9467, 0.1656], ["Al", 0.8316, 0.3562, 0.6407], ["O", 0.5682, 0.4644, 0.864], ["O", 0.5237, 0.7322, 0.4711], ["O", 0.3894, 0.0573, 0.3518], ["O", 0.8769, 0.076, 0.2034], ["Y", 0.9273, 0.564, 0.2852], ["O", 0.0746, 0.686, 0.3056], ["O", 0.5926, 0.1073, 0.0437], ["O", 0.6021, 0.3175, 0.174], ["Y", 0.3964, 0.591, 0.4333], ["Y", 0.0732, 0.3365, 0.0582], ["Y", 0.2851, 0.1398, 0.4891], ["O", 0.3967, 0.7928, 0.7058], ["O", 0.7258, 0.2668, 0.5735], ["O", 0.8106, 0.9072, 0.0413], ["O", 0.9237, 0.2175, 0.0265], ["Y", 0.4715, 0.605, 0.9745], ["O", 0.139, 0.4525, 0.6916], ["Al", 0.3849, 0.9352, 0.766], ["Y", 0.4513, 0.8732, 0.3291], ["O", 0.3023, 0.7493, 0.3335], ["O", 0.8992, 0.0079, 0.6429], ["O", 0.865, 0.314, 0.7871], ["O", 0.893, 0.8985, 0.3963], ["Y", 0.7735, 0.0928, 0.4984], ["Al", 0.5982, 0.4631, 0.2363], ["O", 0.9351, 0.6061, 0.8281], ["Y", 0.0207, 0.0408, 0.3321], ["Y", 0.4629, 0.3891, 0.7145], ["Al", 0.5091, 0.1172, 0.6728], ["O", 0.1506, 0.4706, 0.9391], ["O", 0.9559, 0.3913, 0.5667], ["Y", 0.2229, 0.1323, 0.8175], ["Y", 0.5947, 0.8517, 0.6407], ["O", 0.3093, 0.3105, 0.816], ["Al", 0.7162, 0.6145, 0.1248], ["O", 0.1449, 0.1483, 0.9961], ["O", 0.937, 0.4691, 0.0165], ["Y", 0.7984, 0.2796, 0.1711], ["Y", 0.6396, 0.9586, 0.9391], ["O", 0.5189, 0.8134, 0.9716], ["O", 0.1613, 0.7182, 0.7662], ["O", 0.1447, 0.9808, 0.4848], ["Y", 0.5318, 0.2893, 0.9772], ["Al", 0.3795, 0.8561, 0.009], ["O", 0.9716, 0.8865, 0.852], ["O", 0.7651, 0.4778, 0.1841], ["Al", 0.8248, 0.2245, 0.8998], ["O", 0.8114, 0.0742, 0.8692], ["O", 0.5705, 0.6006, 0.1603], ["Y", 0.2553, 0.0814, 0.1564], ["Al", 0.0451, 0.0585, 0.597], ["Y", 0.6856, 0.5988, 0.5187], ["Al", 0.0991, 0.3368, 0.5891], ["Al", 0.8815, 0.7887, 0.5025], ["Al", 0.1321, 0.3234, 0.3169], ["O", 0.1841, 0.3382, 0.4645], ["O", 0.3462, 0.5522, 0.7897], ["O", 0.6091, 0.9366, 0.2628], ["Y", 0.543, 0.1219, 0.2209], ["Al", 0.0311, 0.5666, 0.9504], ["O", 0.1608, 0.1688, 0.2997], ["O", 0.7406, 0.8538, 0.794], ["Y", 0.158, 0.7773, 0.4549], ["O", 0.449, 0.2352, 0.5638], ["O", 0.6822, 0.1823, 0.3477], ["O", 0.5312, 0.982, 0.7754], ["O", 0.2606, 0.6437, 0.5543], ["Al", 0.8501, 0.9592, 0.7735], ["O", 0.8861, 0.631, 0.4645], ["O", 0.7255, 0.3108, 0.9747], ["O", 0.6679, 0.4731, 0.3802], ["O", 0.746, 0.7873, 0.5585], ["Y", 0.8624, 0.7528, 0.9449], ["O", 0.9606, 0.1383, 0.4791], ["O", 0.3525, 0.0592, 0.6707], ["Y", 0.7656, 0.4765, 0.8727], ["Y", 0.9671, 0.0289, 0.0328], ["O", 0.991, 0.3638, 0.2543], ["O", 0.0362, 0.6971, 0.0349], ["O", 0.2134, 0.3866, 0.2053], ["O", 0.4472, 0.4368, 0.2999], ["O", 0.0078, 0.7806, 0.6031]]}, "run_times": ["r²SCAN and HSE06 on the channel's crystal in our DFT code (8 atoms): 279 s on 16 vCPUs (AMD EPYC).", "melt, quench and vibrations of the glass with PET-MAD, 6 runs (105 atoms): 1,989 to 2,184 s each on 4 vCPUs (AMD EPYC).", "r²SCAN relaxation of the glass in our DFT code, 6 runs (105 atoms): 94 to 702 s each on 16 vCPUs (AMD EPYC, Intel Xeon).", "levels of the glass in our DFT code, once with HSE06 and twice with dielectric-dependent PBE0, 6 runs (105 atoms): 182 to 399 s each on 16 vCPUs (AMD EPYC, Intel Xeon).", "melt and quench of the insulator on the channel with PET-MAD, 10 runs (250 atoms): 580 to 1,477 s each on 16 vCPUs (AMD EPYC, Intel Xeon).", "r²SCAN relaxation of the stack in our DFT code, 10 runs (250 atoms): 244 to 751 s each on 16 vCPUs (AMD EPYC, Intel Xeon)."]}